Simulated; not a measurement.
{"formula": "(C12H10O4N2)Cl2", "space_group": "C2", "property": "orbital make-up of the electronic states", "method": {"name": "r²SCAN+rVV10, with Löwdin's projections of the states", "program": "our DFT code", "known_error": "In our tests on 61 crystals, our DFT code and VASP agreed within 0.05 eV on a centre and 1 point on a share nine times in ten, but another choice of orbitals often changes a share by 10 to 60% of itself, and typically moves a centre by 0.1 eV, or by 0.3 for an early metal's d and 0.7 for a metal's p."}, "notes": ["Our DFT code projects the states on free atoms' orbitals, made orthogonal by Löwdin's method, and our own script averages over energy, so counts and shares are approximate.", "A shell's centre is the mean energy of the middle 80% of its filled states, over all its element's atoms, and its marks are the means around their 10% and 90% points. Its count includes its share of the bonds, so a formally empty shell has one too.", "Energies are from the valence-band top, and states are counted down to −12 eV. A shell may have gaps between its marks, so its centre is a mean and needn't be a level. Weight in a distant band can pull a mark far out, and the centre too.", "The shares of the highest filled and the lowest empty state are means over any states that are degenerate with them. Those within 0.3 eV can differ, since a flatter band nearby can outweigh that state.", "The rest of the states lies in shells that aren't named, such as most elements' outer s, or in no orbital, as between the atoms.", "The remaining notes are on the crystal's structure and ground state.", "In a crystal of molecules, the gap in r²SCAN+rVV10 was typically 35 to 45% narrower than by G₀W₀ in our tests."], "caution": "Some of these results are doubtful; see the notes after them.", "values": {"filled_shells": {"C 2p": {"electrons_per_atom": 2.5, "centre_eV": -5.31, "lower_mark_eV": -9.9, "upper_mark_eV": -1.5}, "H 1s": {"electrons_per_atom": 0.6, "centre_eV": -6.4, "lower_mark_eV": -10.2, "upper_mark_eV": -3.6}, "O 2p": {"electrons_per_atom": 4.6, "centre_eV": -3.77, "lower_mark_eV": -8.0, "upper_mark_eV": -0.8}, "N 2p": {"electrons_per_atom": 3.4, "centre_eV": -6.58, "lower_mark_eV": -11.0, "upper_mark_eV": -2.3}, "Cl 3p": {"electrons_per_atom": 5.7, "centre_eV": -0.42, "lower_mark_eV": -1.2, "upper_mark_eV": -0.1}}, "shares_within_0.3_eV_of_the_valence_band_top_percent": {"Cl 3p": 87, "C 2p": 6, "O 2p": 4, "N 2p": 1, "the rest": 1}, "shares_within_0.3_eV_of_the_conduction_band_bottom_percent": {"C 2p": 74, "N 2p": 15, "O 2p": 7, "the rest": 4}, "shares_of_the_highest_filled_state_percent": {"Cl 3p": 85, "C 2p": 10, "O 2p": 3, "the rest": 1}, "shares_of_the_lowest_empty_state_percent": {"C 2p": 73, "N 2p": 16, "O 2p": 7, "the rest": 4}}, "structure": {"cell": {"a": 12.759, "b": 5.944, "c": 8.494, "beta": 99.13}, "sites": [["C", "4c", 0.0213, 0, 0.3049], ["C", "4c", 0.033, 0.1483, 0.4351], ["C", "4c", 0.057, 0.8134, 0.7096], ["C", "4c", 0.0808, 0.0361, 0.1849], ["C", "4c", 0.1036, 0.3276, 0.4369], ["C", "4c", 0.1572, 0.3612, 0.3101], ["H", "4c", 0.0786, 0.9258, 0.0833], ["H", "4c", 0.1075, 0.5594, 0.8406], ["H", "4c", 0.1155, 0.4454, 0.535], ["H", "4c", 0.1807, 0.243, 0.0882], ["H", "4c", 0.2093, 0.5027, 0.3001], ["O", "4c", 0.0549, 0.6871, 0.8372], ["O", "4c", 0.1162, 0.784, 0.6124], ["N", "4c", 0.1444, 0.2154, 0.1889], ["Cl", "4c", 0.1961, 0.2836, 0.8558]], "relaxed_in": "r²SCAN+rVV10", "starting_structure": "a measured one from the Crystallography Open Database"}, "ground_state": {"method": "r²SCAN+rVV10", "program": "our DFT code", "energy_above_hull_meV_per_atom": 206, "magnetic_order": "none"}, "notes_on_the_results": {"notes": ["What a shell has below the lowest energy that is counted, as in the 2s bands of N, O and F, is left out, so its count can be short. That limit may run through a band here, so the marks and centres of H 1s and N 2p may depend on it."]}, "run_times": {"this_property": ["Our DFT code, r²SCAN+rVV10 single point with density of states (30 atoms, 75 k-points, 847-point k-mesh for the density of states): 85 s on 16 vCPUs (AMD EPYC)."]}}